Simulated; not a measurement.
{"formula": "CaGa5", "space_group": "Immm", "property": "plasma frequency and Fermi velocity", "method": {"name": "r²SCAN", "program": "The DFT code and BoltzTraP2 26.3.1", "known_error": "In our tests on 28 metals, its plasma frequencies missed the measured ones by 13% in the median and were mostly too high, most of all in the magnets Fe and FeSn, at 1.7 and 2.6 times the measured."}, "notes": ["BoltzTraP2 interpolated the bands from 1976 irreducible k-points. The sums over the Fermi surface are at 300 K, without spin–orbit coupling. The plasma frequency is Drude's, unscreened. All electrons are taken to have one mean free path λ, which isn't calculated. Correlations that make electrons heavier are left out."], "caution": "The crystal's structure or ground state is in some doubt; see the notes after the results.", "values": {"plasma_frequency_eV": 6.22, "rms_fermi_velocity_1e5_m_per_s": 10.1, "resistivity_times_mean_free_path_1e-16_ohm_m2": 14.0, "lowest_plasma_frequency_eV": 5.06, "highest_plasma_frequency_eV": 7.49, "resistivity_times_mean_free_path_along_best_axis_1e-16_ohm_m2": 10.1, "resistivity_times_mean_free_path_along_worst_axis_1e-16_ohm_m2": 19.5}, "structure": {"cell": {"a": 4.17, "b": 6.975, "c": 8.176}, "sites": [["Ca", "2a", 0, 0, 0], ["Ga", "2d", 0.5, 0, 0.5], ["Ga", "8l", 0, 0.1951, 0.338]], "relaxed_in": "r²SCAN", "starting_structure": "a calculated one from the Alexandria database"}, "ground_state": {"method": "r²SCAN", "program": "dft", "energy_above_hull_meV_per_atom": 95, "magnetic_order": "none"}, "notes_on_the_results": {"notes": ["The plasma frequency is 7.49 eV along a, 5.88 along c and 5.06 along b, with a root mean square of 6.22. On their own k-mesh, these sums have 0.29 states per eV and atom at the Fermi level.", "The resistivity times λ is 10.1 × 10⁻¹⁶ Ω m² along a, 15.8 along c and 19.5 along b, with a harmonic mean of 14.0.", "The remaining notes are on the crystal's structure and ground state.", "Another structure of this formula, one built by analogy with a form of YbGa₅, in space group I4/mmm, lies 85 meV per atom below the crystal."]}, "run_times": {"this_property": ["r²SCAN single point with band energies (6 atoms, 360 k-points, bands at 120 k-points): 10 s on 4 vCPUs (Intel Xeon).", "r²SCAN single point with band energies, 6 runs (6 atoms, 360 k-points): from 6 s to 20 s (both of those: bands at 320 k-points) on 16 vCPUs, summing to 74 s.", "BoltzTraP2, band interpolation and Boltzmann transport, 4 runs (6 atoms, 6 bands): from 16 s (120 irreducible k-points) to 31 s (1,976 irreducible k-points) on 4 vCPUs (AMD EPYC), summing to 90 s.", "Together these used 26 vCPU-minutes."]}}